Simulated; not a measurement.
{"formula": "Rb2Mn(SO4)2·6H2O", "space_group": "P2_1/c", "property": "magnetic ground state among collinear orders", "method": {"name": "r²SCAN+U (U = 1.7 eV on Mn)", "program": "dft", "known_error": "On oxides and halides with a U in our tests, it told rightly whether a magnet has a net moment or is an antiferromagnet in 158 of 184, missed measured ordered moments by 0.3 μB on average, and gave an order to 10 of 11 that really have none. Its competing phases and elements may have used one too. Put on one zero, their energies agreed within 0.13 meV per atom in nine of ten, but about one magnetic run in fifty ended in another state."}, "notes": ["The moments are spins alone, and a site's is that within a sphere whose radius is about 0.4 of its atom's shortest bond.", "In our tests on oxides of divalent Mn or Ni, the gap in r²SCAN with a U was mostly too narrow, by up to 1.8 eV."], "caution": "Some of these results are doubtful; see the notes after them.", "structure": {"cell": {"a": 6.265, "b": 12.537, "c": 9.226, "beta": 105.67}, "sites": [["Rb", "4e", 0.3472, 0.1507, 0.6337], ["Mn", "2a", 0, 0, 0], ["H", "4e", 0.0168, 0.6913, 0.6542], ["H", "4e", 0.0781, 0.6024, 0.7788], ["H", "4e", 0.0921, 0.1285, 0.2515], ["H", "4e", 0.3227, 0.0961, 0.2233], ["H", "4e", 0.3316, 0.6478, 0.5242], ["H", "4e", 0.349, 0.5649, 0.4015], ["S", "4e", 0.272, 0.6363, 0.0948], ["O", "4e", 0.0172, 0.1177, 0.823], ["O", "4e", 0.0594, 0.6745, 0.1192], ["O", "4e", 0.1683, 0.1157, 0.1735], ["O", "4e", 0.2298, 0.572, 0.9559], ["O", "4e", 0.3086, 0.572, 0.4966], ["O", "4e", 0.3918, 0.5689, 0.224], ["O", "4e", 0.4148, 0.7291, 0.0852]], "relaxed_in": "r²SCAN+U (U = 1.7 eV on Mn)", "starting_structure": "a measured one from the Crystallography Open Database"}, "values": {"magnetic_order": "ferromagnetic", "kind_of_order_is_decided_in_this_method": false, "net_moment_μB_per_formula_unit": 5.0, "magnetisation_T": 0.17, "site_moments_μB": {"Mn": 4.27}, "list_of_orders": [{"order": "spins opposed in none of the Mn–Mn pairs at 6.26 Å and all at 7.78 Å", "energy_meV_per_magnetic_atom": 0.0}, {"order": "parallel spins", "energy_meV_per_magnetic_atom": 0}, {"order": "spins opposed in none of the Mn–Mn pairs at 6.26 Å and half at 7.78 Å", "energy_meV_per_magnetic_atom": 0.0}, {"order": "spins opposed in all of the Mn–Mn pairs at 6.26 Å and all at 7.78 Å", "energy_meV_per_magnetic_atom": 0.1}]}, "ground_state": {"method": "r²SCAN+U", "program": "dft", "energy_above_hull_meV_per_atom": 0}, "notes_on_the_results": {"notes": ["By their coarse meshes of k-points, the list's energies can be several meV off.", "The lowest orders that were compared lie within 1 meV per magnetic atom of each other, so in this method the crystal would order only below about 10 K, if at all, unless other pairs of spins couple more strongly.", "The magnetic order is undecided, since the lowest states are too close to rank with confidence. One of them has opposed spins and no net moment, and the values are for another.", "This is the lowest state found from six collinear starts. The list's distances and energies, per Mn, are from rougher runs with fewer k-points, on the structure relaxed from parallel spins. With the full k-points, and relaxed only where that promised a gain, the best other state lies within 0.1 meV per Mn of it. The gap depends on the order: in r²SCAN+U and on the same k-points, another state, with opposed spins and no net moment, has a gap that is 0.07 eV wider. The list leaves out further states, from +0.1 up."]}}